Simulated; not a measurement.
{"formula": "Y4Cu3Zn", "space_group": "Pmmm", "property": "orbital make-up of the electronic states", "method": {"name": "r²SCAN, with Löwdin's projections of the states", "program": "our DFT code", "known_error": "In our tests on 61 crystals, our DFT code and VASP agreed within 0.05 eV on a centre and 1 point on a share nine times in ten, but another choice of orbitals often changes a share by 10 to 60% of itself, and typically moves a centre by 0.1 eV, or by 0.3 for an early metal's d and 0.7 for a metal's p."}, "notes": ["Our DFT code projects the states on free atoms' orbitals, made orthogonal by Löwdin's method, and our own script averages over energy, so counts and shares are approximate.", "A shell's centre is the mean energy of the middle 80% of its filled states, over all its element's atoms, and its marks are the means around their 10% and 90% points. Its count includes its share of the bonds, so a formally empty shell has one too.", "In our tests against measurement (in arXiv:1505.05245 and arXiv:2007.11150), r²SCAN put the d states of Zn and Cd 1.6 to 3.2 eV too high.", "Energies are from the Fermi level, and states are counted down to −12 eV, or −17 for Y 4d and Zn 3d. A shell may have gaps between its marks, so its centre is a mean and needn't be a level. Weight in a distant band can pull a mark far out, and the centre too.", "Densities of states are of both spins, and are converged to about 5%, except beside narrow peaks and in dips. Those at the Fermi level are averaged over about 0.1 eV, so beside a steep edge they take in its tail.", "The rest of the states lies in shells that aren't named, such as most elements' outer s, or in no orbital, as between the atoms. Most metals' empty p shells aren't projected on, so their neighbours' counts and shares take in part of that weight.", "The d shell of Y is wide enough to take in part of the neighbours' states, so its weight in the filled states and at the Fermi level can be too high."], "structure": {"cell": {"a": 3.498, "b": 4.928, "c": 9.84}, "sites": [["Y", "1a", 0, 0, 0], ["Y", "1c", 0, 0, 0.5], ["Y", "2r", 0, 0.5, 0.245], ["Cu", "1f", 0.5, 0.5, 0], ["Cu", "2s", 0.5, 0, 0.2526], ["Zn", "1h", 0.5, 0.5, 0.5]], "relaxed_in": "r²SCAN", "starting_structure": "a calculated one from the Alexandria database"}, "values": {"filled_shells": {"Y 4d": {"electrons_per_atom": 2.3, "centre_eV": -1.94, "lower_mark_eV": -4.2, "upper_mark_eV": -0.3}, "Cu 3d": {"electrons_per_atom": 9.7, "centre_eV": -3.14, "lower_mark_eV": -3.5, "upper_mark_eV": -2.7}, "Zn 3d": {"electrons_per_atom": 9.9, "centre_eV": -7.31, "lower_mark_eV": -7.4, "upper_mark_eV": -7.2}}, "states_at_the_fermi_level_per_eV_per_atom": 0.55, "mean_states_per_eV_per_atom_in_ranges_from_the_fermi_level": {"−1.5 to 0 eV": 0.62, "−0.3 to 0 eV": 0.55, "0 to 0.3 eV": 0.63, "0 to 1.5 eV": 0.68}, "shares_at_the_fermi_level_percent": {"Y 4d": 67, "Cu 3d": 6, "the rest": 27}, "states_at_the_fermi_level_per_eV_per_atom_of_its_element": {"Y 4d": 0.74, "Cu 3d": 0.085, "Zn 3d": 0.013}}, "ground_state": {"method": "r²SCAN", "program": "our DFT code", "energy_above_hull_meV_per_atom": 18, "magnetic_order": "none"}, "notes_on_the_results": {"notes": ["Within 1.5 eV of the Fermi level the density of states, per eV and atom and averaged over about 0.1 eV, is highest (1.45) at +0.60 eV. It stays above half of that from +0.28 to +0.83 eV. Within 1.5 eV of the Fermi level it is lowest (0.096) at +1.10 eV."]}, "run_times": {"this_property": ["Our DFT code, r²SCAN single point with density of states (8 atoms, 280 k-points, 1,729-point k-mesh for the density of states): 26 s on 16 vCPUs (AMD EPYC)."]}}